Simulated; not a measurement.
{"formula": "CsK2CrF6", "space_group": "P2_1/c", "property": "relaxed structure and formation energy", "method": {"name": "r²SCAN+U (U = 1 eV on Cr)", "program": "dft", "known_error": "On oxides and halides with a U in our tests, it missed measured formation enthalpies by 0.03 eV per atom and volumes by 1% on average. Its competing phases and elements may have used any of our builds. Put on one zero, their energies agreed within 0.13 meV per atom in nine of ten, but about one magnetic run in fifty ended in another state."}, "notes": ["A learned potential took the relaxation's first steps, and DFT finished it. No distortion of lower symmetry was looked for, except any that an order of spins or orbitals brings, so the crystal may be unstable against one.", "The hull is built from a list of measured and predicted phases of these elements, in the same method. Most of those were relaxed by a learned potential and then loosely by DFT, which in a few left the potential's cell as it was.", "The energies of the metals with a U, and of O₂, F₂ and Cl₂, each have a shift that is fitted to measured formation enthalpies.", "In our tests on fluorides of Cr and Co, the method favoured the metal's higher valence by about 0.2 eV per metal atom, which bears on the energy above the hull.", "A label such as F1 counts that element's sites, in the structure's order.", "The formation energy is relative to bcc Cs, bcc K, Cr's fitted energy and F₂'s fitted energy.", "Our list of phases has no other structure of this formula, so none was compared.", "In our tests on five chlorides and bromides, the gap in r²SCAN with a U was up to 1.5 eV too narrow. We have tested no fluoride, whose gap may be several eV too narrow.", "r²SCAN+U can choose the wrong magnetic order, or give one to a crystal that really has none."], "caution": "Some of these results are doubtful; see the notes after them.", "structure": {"cell": {"a": 6.171, "b": 6.755, "c": 10.556, "beta": 124.49}, "sites": [["Cs", "2a", 0, 0, 0], ["K", "4e", 0.2199, 0.025, 0.7277], ["Cr", "2d", 0.5, 0, 0.5], ["F", "4e", 0.2213, 0.1483, 0.4841], ["F", "4e", 0.2462, 0.7041, 0.8761], ["F", "4e", 0.4376, 0.1271, 0.3188]], "relaxed_in": "r²SCAN+U (U = 1 eV on Cr)", "before_relaxation": {"source": "a calculated one from the Alexandria database", "space_group": "P2_1/c", "cell": {"a": 6.268, "b": 6.798, "c": 10.899, "beta": 124.14}, "sites": [["Cs", "2a", 0, 0, 0], ["K", "4e", 0.22, 0.0288, 0.7273], ["Cr", "2d", 0.5, 0, 0.5], ["F", "4e", 0.2144, 0.1473, 0.4804], ["F", "4e", 0.2573, 0.7177, 0.8901], ["F", "4e", 0.4256, 0.1136, 0.3141]]}}, "values": {"formation_energy_eV_per_atom": -3.091, "energy_above_hull_meV_per_atom": 48, "band_gap_eV": 4.23, "gap_is_direct": false, "least_direct_gap_eV": 4.25, "density_g_per_cm3": 3.45, "volume_Å3_per_atom": 18.14, "magnetic_order": "ferromagnetic", "kind_of_order_is_decided_in_this_method": false, "net_moment_μB_per_formula_unit": 3.0, "dimensions_of_bonding": 3, "is_polar": false, "nearest_neighbours_Å": {"Cr–F": 1.91, "K–F": 2.61, "Cs–F": 2.79}, "neighbours": {"Cs": "6 F (2 at 2.79, 2 at 3.01 and 2 at 3.20 Å) [2 more F at 3.63 Å]", "K": "6 F at 2.61 to 2.71 Å [1 more F at 3.49 Å]", "Cr": "6 F (2 at 1.91, 2 at 1.93 and 2 at 1.94 Å) [CrF₆ octahedron]", "F1": "1 Cr at 1.91 Å, 2 K at 2.62 and 2.71 Å and 1 Cs at 2.79 Å", "F2": "1 Cr at 1.94 Å, 2 K at 2.62 and 2.71 Å and 1 Cs at 3.20 Å", "F3": "1 Cr at 1.93 Å, 2 K at 2.61 and 2.63 Å and 1 Cs at 3.01 Å"}, "shortest_distances_of_other_pairs_Å": {"K–Cr": 3.67, "Cs–K": 3.77, "K–K": 3.98}, "lowest_mixture_of_other_formulas": [{"formula": "K3CrF6", "space_group": "P2_1/c", "share_of_atoms": 0.5, "formation_energy_eV_per_atom": -3.123, "structure_is_by_analogy": true}, {"formula": "Cs2KCrF6", "space_group": "Fm-3m", "share_of_atoms": 0.5, "formation_energy_eV_per_atom": -3.154, "structure_is_from": "the Materials Project"}], "energy_above_that_mixture_meV_per_atom": 48}, "notes_on_the_results": {"notes": ["The lowest orders that were compared lie within 1 meV per magnetic atom of each other, so in this method the crystal would order only below about 10 K, if at all, unless other pairs of spins couple more strongly.", "The magnetic order is undecided, since the lowest states are too close to rank with confidence.", "Occupations of the d shells' natural orbitals, out of 1 for each spin, with U = 1 eV on Cr: Cr, majority 0.98, 0.97 × 2, 0.24 × 2 and minority 0.20, 0.19, 0.09 × 3.", "The band gap is indirect, from the zone-boundary point k = (0.5, 0, 0) to Γ. Both edges of the gap belong to the majority spin. The least direct gap within one spin lies at Γ. Here k is in the reciprocal axes of the conventional cell."]}, "run_times": {"relaxation_and_ground_state": ["The learned potential PET-OMat, first guess at the structure, which DFT may not use (20 atoms): 14 s on 4 vCPUs (Intel Xeon).", "r²SCAN+U single point, 4 runs (20 atoms): from 30 s (24 k-points, spin-polarised) to 48 s (32 k-points, spin-polarised, light settings) on 4 vCPUs (Intel Xeon), summing to 2.5 min.", "r²SCAN+U single point, 13 runs (spin-polarised): from 9 s (20 atoms, 36 k-points, light settings) to 52 s (20 atoms, 120 k-points) on 16 vCPUs, summing to 4.8 min.", "r²SCAN+U relaxation (20 atoms, 24 k-points, spin-polarised, 7 steps): 26 s on 16 vCPUs (Intel Xeon).", "r²SCAN+U single point with band energies, 2 runs (20 atoms, 120 k-points, spin-polarised): 34 s (bands at 40 k-points) and 49 s (bands at 76 k-points) on 16 vCPUs (Intel Xeon).", "Together these used 1.9 vCPU-hours."]}}